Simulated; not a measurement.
{"formula": "InBO3", "space_group": "R-3c", "property": "band gap", "method": {"name": "HSE06, without phonons or spin–orbit coupling, but for the values that name the coupling", "program": "dft"}, "notes": ["Coordinates of k are in the reciprocal axes of the conventional cell."], "values": {"band_gap_eV": 4.7, "gap_type": "indirect", "valence_top_at": "zone-boundary point k = (0, 0.5, 1)", "conduction_bottom_at": "Γ", "least_direct_gap_eV": 5.19, "least_direct_gap_at": "Γ", "band_gap_with_spin_orbit_eV": 4.7}, "measured": ["Measured: band gap 5.4 eV (powder).", "Measured: band gap 5.3 eV (calcite type, powder)."], "structure": {"cell": {"a": 4.841, "c": 15.513}, "sites": [["In", "6b", 0, 0, 0], ["B", "6a", 0, 0, 0.25], ["O", "18e", 0.2844, 0, 0.25]], "relaxed_in": "r²SCAN", "starting_structure": "a measured one from the Crystallography Open Database"}, "ground_state": {"method": "r²SCAN", "program": "dft", "energy_above_hull_meV_per_atom": 0, "band_gap_eV": 3.58, "magnetic_order": "none"}, "notes_on_the_results": {"notes": ["Spin–orbit coupling doesn't change the gap in r²SCAN on this structure, and so is taken not to change HSE06's."], "on_the_method": {"known_error": "In our tests on crystals other than halides to which it gave 4 to 6 eV, HSE06 missed 14 measured band gaps by 0.4 eV on average, nearly always too narrow, and 28 edges of absorption by as much, either way."}}, "run_times": {"this_property": ["HSE06 single point (10 atoms, 4×4×4 k-mesh): 6 s on 16 vCPUs (AMD EPYC).", "r²SCAN+SOC single point with band energies (10 atoms, 108 k-points, with a search for the band edges): 21 s on 16 vCPUs (AMD EPYC).", "Together these used 7.2 vCPU-minutes.", "Of these, the runs added for a study of the band edges with spin–orbit coupling used 5.6 vCPU-minutes."]}}